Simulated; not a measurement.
{"formula": "Fe2MnSi", "space_group": "Fm-3m", "property": "core-level shift in X-ray photoemission", "of": {"line": "Fe 2p", "reference": "LaFePO, in space group 129"}, "method": {"name": "r²SCAN without spin–orbit coupling, with a core electron lifted to the Fermi level on one atom in a supercell of 32 atoms, and the valence electrons relaxed (ΔSCF). Our own script subtracts the reference crystal's result", "program": "VASP 6.6.1", "known_error": "Our only tests on magnets were ten lines of Fe, Co, Ni, NiO, Co₃Sn₂S₂, CuBi₂O₄ and VN (to which r²SCAN gives moments), of which divalent Cu's lay 1.5 eV below the measured one, and the others from 0.7 below to 0.4 above, while in ionic oxides without moments most lines were about 1 eV too high."}, "notes": ["A positive shift is a higher binding energy than the reference's. The initial-state part is from the level's depth in the ground state, and the screening part is positive where the hole is screened less well than in the reference. Satellites, vibrations and surfaces are left out.", "The level's depth is from the crystal's own cell, and the screening part from two runs of the supercell with the same settings, with the hole and without. There the hole's atom is a species of its own, and the others may have softer PAW files.", "The reference was calculated at its structure as relaxed in r²SCAN.", "The remaining notes are on the crystal's structure and ground state.", "A real form can lie above another if it is made at high pressure or temperature. DFT can also misrank two forms, as r²SCAN puts rutile above anatase, and hcp Co above bcc.", "r²SCAN puts the magnetic metals Cr, Fe and Co too low in energy beside many of their compounds, so one that has been made can seem unstable, most of all where that element is among its competing phases.", "r²SCAN can give a metal moments that are too large, or that the real one lacks, and can choose the wrong order."], "caution": "The crystal's structure or ground state is in some doubt; see the notes after the results.", "structure": {"cell": {"a": 5.57}, "sites": [["Fe", "8c", 0.25, 0.25, 0.25], ["Mn", "4a", 0, 0, 0], ["Si", "4b", 0.5, 0.5, 0.5]], "relaxed_in": "r²SCAN", "starting_structure": "a calculated one from the Materials Project"}, "values": {"binding_energy_from_the_fermi_level_eV": 706.88, "binding_energy_shift_eV": 0.08, "initial_state_part_eV": 0.02, "screening_part_eV": 0.06, "counted_from": "the Fermi level", "reference_counted_from": "the Fermi level"}, "ground_state": {"method": "r²SCAN", "program": "our DFT code", "energy_above_hull_meV_per_atom": 85, "magnetic_order": "antiferromagnetic"}, "notes_on_the_results": {"notes": ["The spins were started in the crystal's antiferromagnetic order. The reference, LaFePO, is calculated with no moments allowed, so any shift includes what the moments themselves do. The calculated moment on Fe, if it is real, would split the line into a multiplet. That is left out, since the level is averaged over both spins, so a spectrum's tallest peak may lie elsewhere.", "The remaining notes are on the crystal's structure and ground state.", "Another structure of this formula, one built by analogy with a form of Fe₂CoSi, in space group F-43m, lies 6 meV per atom below the crystal.", "In its magnetic order, a distortion strains the crystal by up to 0.4% and shifts atoms by up to 0.03 Å, which is averaged out in the structure that is given."]}, "run_times": {"this_property": ["VASP, r²SCAN ground state with its core levels, 2 runs (8 atoms): 5.5 min (1,323 k-points, spin-polarised) and 13 min (648 k-points) on 16 vCPUs (AMD EPYC).", "VASP, r²SCAN ΔSCF core-level binding energy from a ground state and a core-hole run, 2 runs: 18 min (32 atoms, 4×4×4 k-mesh, spin-polarised) and 51 min (64 atoms, 3×3×3 k-mesh) on 16 vCPUs.", "Together these used 23 vCPU-hours.", "Its runs, timed or not, include those on its reference."]}}